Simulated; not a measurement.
{"formula": "GaP", "space_group": "F-43m", "property": "self-trapping of a carrier as a small polaron", "of": {"carrier": "hole"}, "method": {"name": "r²SCAN supercell at one k-point, searched from several distortions in PBEsol, with the carrier's self-interaction avoided by taking its energy from an orbital of the distorted, neutral cell and its forces from a run with a twentieth of it", "program": "VASP 6.6.1, with our DFT code for the permittivities", "known_error": "In 34 cases in oxides and halides, of which only three were free holes, it agreed with measurement on whether a carrier traps itself."}, "notes": ["A starting distortion around a single atom was calculated for P and Ga.", "The remaining notes are on the crystal's structure and ground state.", "The gap in r²SCAN is typically 20 to 30% too narrow, by our tests."], "values": {"trapping_energy_eV": 0.0}, "structure": {"cell": {"a": 5.452}, "sites": [["Ga", "4a", 0, 0, 0], ["P", "4c", 0.25, 0.25, 0.25]], "relaxed_in": "r²SCAN", "starting_structure": "a measured one from the Crystallography Open Database"}, "ground_state": {"method": "r²SCAN", "program": "our DFT code", "energy_above_hull_meV_per_atom": 0, "magnetic_order": "none"}, "notes_on_the_results": {"notes": ["The supercell has 54 atoms, and its images lie 11.6 Å apart. In that cell, at one mean-value k-point, away from Γ, VASP relaxed two starting distortions with PBEsol, in which none bound the hole, and then the likeliest of them with r²SCAN. In r²SCAN, at that k-point, the undistorted cell's highest filled orbital is 68% on P and 32% on Ga, counting only what lies within spheres about the atoms.", "No self-trapped hole was found. From the likeliest starting structure it spread too far to count as localised in both functionals, even when the forces that it exerts on the atoms were artificially increased. So the trapping energy is given as 0. A large polaron, wider than the cell, isn't ruled out."]}, "run_times": {"this_property": ["Our DFT code, r²SCAN single point (2 atoms, 6×6×6 k-mesh): 5 s on 4 vCPUs (Intel Xeon).", "Our DFT code, r²SCAN DFPT Γ-point phonons, permittivity and Born charges with their ground state (2 atoms, 7×7×7 k-mesh, 12×12×12 k-mesh for the density and further k-points of its own for the field's response): 9 s on 4 vCPUs (Intel Xeon 6975P-C)."]}}